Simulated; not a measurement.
{"formula": "RbLuZnTe2S", "space_group": "Cmcm", "property": "relaxed structure and formation energy", "method": {"name": "r²SCAN+rVV10", "program": "dft"}, "notes": ["A learned potential took the relaxation's first steps, and DFT finished it. No distortion of lower symmetry was looked for, except any that an order of spins or orbitals brings, so the crystal may be unstable against one.", "The values with spin–orbit coupling rest on a further run, with no atom moved. All the others leave it out.", "The hull is built from a list of measured and predicted phases of these elements, in the same method. Most of those were relaxed by a learned potential and then loosely by DFT, which in a few left the potential's cell as it was.", "Our list of phases has no other structure of this formula, so none was compared.", "The gap in r²SCAN+rVV10 is typically 20 to 30% too narrow, by our tests.", "With spin–orbit coupling a gap in r²SCAN+rVV10 is usually too narrow, so it needn't be nearer the real one than the gap without."], "values": {"formation_energy_eV_per_atom": -1.375, "energy_above_hull_meV_per_atom": 38, "cohesive_energy_eV_per_atom": 3.91, "band_gap_eV": 1.54, "gap_is_direct": true, "least_direct_gap_eV": 1.54, "density_g_per_cm3": 5.79, "volume_Å3_per_atom": 29.28, "magnetic_order": "none", "formation_energy_with_spin_orbit_eV_per_atom": -1.369, "band_gap_with_spin_orbit_eV": 1.41, "least_direct_gap_with_spin_orbit_eV": 1.41, "dimensions_of_bonding": 3, "is_polar": false, "nearest_neighbours_Å": {"Zn–S": 2.45, "Zn–Te": 2.6, "Lu–S": 2.78, "Rb–S": 3.54}, "neighbours": {"Rb": "2 S at 3.54 Å and 6 Te (2 at 3.55 and 4 at 3.72 Å)", "Lu": "2 S at 2.78 Å and 4 Te at 3.00 Å [LuS₂Te₄ octahedron]", "Zn": "2 S at 2.45 Å and 2 Te at 2.60 Å [ZnS₂Te₂ tetrahedron, angles 107 to 117°]", "Te": "1 Zn at 2.60 Å, 2 Lu at 3.00 Å and 3 Rb (1 at 3.55 and 2 at 3.72 Å)", "S": "2 Zn at 2.45 Å (117° apart), 2 Lu at 2.78 Å and 2 Rb at 3.54 Å"}, "shortest_distances_of_other_pairs_Å": {"Lu–Zn": 3.46}, "lowest_mixture_of_other_formulas": [{"formula": "RbLuZnTe3", "space_group": "Cmcm", "share_of_atoms": 0.5, "formation_energy_eV_per_atom": -1.229, "structure_is_from": "Alexandria"}, {"formula": "RbLuS2", "space_group": "R-3m", "share_of_atoms": 0.333, "formation_energy_eV_per_atom": -2.129, "structure_is_from": "the Materials Project"}, {"formula": "ZnTe", "space_group": "F-43m", "share_of_atoms": 0.167, "formation_energy_eV_per_atom": -0.534, "structure_is_from": "the Materials Project"}], "energy_above_that_mixture_meV_per_atom": 38}, "structure": {"cell": {"a": 4.177, "b": 15.633, "c": 10.761}, "sites": [["Rb", "4c", 0, 0.2735, 0.25], ["Lu", "4a", 0, 0, 0], ["Zn", "4c", 0, 0.5388, 0.25], ["Te", "8f", 0, 0.3671, 0.5504], ["S", "4c", 0, 0.9565, 0.25]], "relaxed_in": "r²SCAN+rVV10", "before_relaxation": {"source": "a calculated one from the Open Quantum Materials Database", "space_group": "Cmcm", "cell": {"a": 4.221, "b": 16.02, "c": 10.832}, "sites": [["Rb", "4c", 0, 0.2727, 0.25], ["Lu", "4a", 0, 0, 0], ["Zn", "4c", 0, 0.5383, 0.25], ["Te", "8f", 0, 0.3692, 0.5493], ["S", "4c", 0, 0.9577, 0.25]]}}, "notes_on_the_results": {"notes": ["Through its 4 Te and 2 S, Lu shares edges with 2 Lu and 4 Zn, and corners with 2 Lu (Lu–S–Lu 152°). Through its 2 Te and 2 S, Zn shares edges with 4 Lu, and corners with 2 Zn (Zn–S–Zn 117°). That count leaves out Rb.", "The formation energy is relative to bcc Rb, hcp Lu (ferromagnetic in r²SCAN+rVV10, unlike the real metal; the moments lower that metal by about 25 meV per Lu atom), hcp Zn, trigonal Te and orthorhombic S₈.", "No moments survive from a start with parallel spins.", "The band gap is direct, at Γ."], "on_the_method": {"known_error": "On compounds with a large volume per atom in our tests, it missed measured formation enthalpies by 0.06 eV per atom and volumes by 1.7% on average. Its competing phases and elements may have used any of our builds. Put on one zero, their energies agreed within 0.13 meV per atom in nine of ten, but about one magnetic run in fifty ended in another state."}}, "run_times": {"relaxation_and_ground_state": ["The learned potential PET-MAD, first guess at the structure, which DFT may not use (12 atoms): 12 s on 4 vCPUs (AMD EPYC).", "r²SCAN+rVV10 single point, 3 runs (12 atoms): from 17 s (24 k-points) to 32 s (120 k-points) on 4 vCPUs (Intel Xeon), summing to 79 s.", "r²SCAN+rVV10 relaxation (12 atoms, 48 k-points, 7 steps): 22 s on 16 vCPUs (Intel Xeon).", "r²SCAN+rVV10 single point with band energies (12 atoms, 48 k-points, bands at 49 k-points): 12 s on 16 vCPUs (Intel Xeon).", "r²SCAN+rVV10 single point with band energies (12 atoms, 48 k-points, bands at 4 k-points): 20 s on 4 vCPUs (Intel Xeon).", "r²SCAN+rVV10+SOC single point with band energies, 2 runs (12 atoms, 24 k-points): 19 s (bands at 8 k-points) and 21 s (with a search for the band edges over many further k-points) on 16 vCPUs (Intel Xeon).", "Together these used 27 vCPU-minutes."]}}